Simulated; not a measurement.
{"formula": "V2Pd9Ag", "space_group": "P4/mmm", "property": "relaxed structure and formation energy", "method": {"name": "r²SCAN", "program": "dft", "known_error": "On magnetic metals in our tests, it missed measured formation enthalpies by 0.08 eV per atom and volumes by 2% on average. Its competing phases and elements may have used any of our builds. Put on one zero, their energies agreed within 0.13 meV per atom in nine of ten, but about one magnetic run in fifty ended in another state."}, "notes": ["A learned potential took the relaxation's first steps, and DFT finished it. No distortion of lower symmetry was looked for, except any that an order of spins or orbitals brings, so the crystal may be unstable against one.", "The hull is built from a list of measured and predicted phases of these elements, in the same method. Most of those were relaxed by a learned potential and then loosely by DFT, which in a few left the potential's cell as it was.", "In our tests the cohesive energies of 22 transition metals missed by 0.4 eV per atom on average, and a compound carries its elements' errors in proportion.", "The states at the Fermi level are averaged over about 0.1 eV.", "A label such as Pd1 counts that element's sites, in the structure's order.", "The formation energy is relative to bcc V, fcc Pd (ferromagnetic in r²SCAN, unlike the real metal; the moments lower that metal by about 10 meV per Pd atom) and fcc Ag.", "Our list of phases has no other structure of this formula, so none was compared.", "r²SCAN can give a metal moments that are too large, or that the real one lacks, and can choose the wrong order."], "structure": {"cell": {"a": 3.889, "c": 11.763}, "sites": [["V", "2g", 0, 0, 0.3295], ["Pd", "1c", 0.5, 0.5, 0], ["Pd", "2e", 0, 0.5, 0.5], ["Pd", "2h", 0.5, 0.5, 0.3388], ["Pd", "4i", 0, 0.5, 0.1769], ["Ag", "1a", 0, 0, 0]], "relaxed_in": "r²SCAN", "before_relaxation": {"source": "a calculated one from the Alexandria database", "space_group": "P4/mmm", "cell": {"a": 3.93, "c": 11.756}, "sites": [["V", "2g", 0, 0, 0.3267], ["Pd", "1c", 0.5, 0.5, 0], ["Pd", "2e", 0, 0.5, 0.5], ["Pd", "2h", 0.5, 0.5, 0.3399], ["Pd", "4i", 0, 0.5, 0.179], ["Ag", "1a", 0, 0, 0]]}}, "values": {"formation_energy_eV_per_atom": -0.215, "energy_above_hull_meV_per_atom": 5, "cohesive_energy_eV_per_atom": 4.31, "band_gap_eV": 0.0, "states_at_fermi_level_per_eV_per_atom": 0.95, "unenhanced_sommerfeld_coefficient_mJ_per_K2_per_mol_of_atoms": 2.24, "density_g_per_cm3": 10.9, "volume_Å3_per_atom": 14.83, "magnetic_order": "antiferromagnetic", "kind_of_order_is_decided_in_this_method": true, "net_moment_μB_per_formula_unit": 0.0, "dimensions_of_bonding": 3, "is_polar": false, "nearest_neighbours_Å": {"V–Pd": 2.65, "Pd–Pd": 2.72, "Pd–Ag": 2.75}, "neighbours": {"V": "12 Pd (4 at 2.65, 4 at 2.75 and 4 at 2.79 Å) [cuboctahedron]", "Pd1": "4 Ag at 2.75 Å and 8 Pd at 2.85 Å [cuboctahedron]", "Pd2": "8 Pd (4 at 2.72 and 4 at 2.75 Å) and 4 V at 2.79 Å [cuboctahedron]", "Pd3": "8 Pd at 2.72 Å and 4 V at 2.75 Å [cuboctahedron]", "Pd4": "2 V at 2.65 Å, 8 Pd (2 at 2.72, 4 at 2.75 and 2 at 2.85 Å) and 2 Ag at 2.85 Å [cuboctahedron]", "Ag": "12 Pd (4 at 2.75 and 8 at 2.85 Å) [cuboctahedron]"}, "shortest_distances_of_other_pairs_Å": {"V–Ag": 3.88, "V–V": 3.89, "Ag–Ag": 3.89}, "lowest_mixture_of_other_formulas": [{"formula": "VPd5", "space_group": "Cmmm", "share_of_atoms": 0.667, "formation_energy_eV_per_atom": -0.224, "structure_is_from": "Alexandria"}, {"formula": "VPd3", "space_group": "I4/mmm", "share_of_atoms": 0.222, "formation_energy_eV_per_atom": -0.278, "structure_is_from": "the Materials Project"}, {"formula": "PdAg3", "space_group": "P4/mmm", "share_of_atoms": 0.111, "formation_energy_eV_per_atom": -0.075, "structure_is_by_analogy": true}], "energy_above_that_mixture_meV_per_atom": 5}, "run_times": {"relaxation_and_ground_state": ["The learned potential PET-OMat, first guess at the structure, which DFT may not use (12 atoms): 16 s on 4 vCPUs (Intel Xeon).", "r²SCAN single point, 4 runs (12 atoms): from 16 s (256 k-points, light settings) to 45 s (256 k-points, spin-polarised, light settings) on 4 vCPUs (AMD EPYC), summing to 2.0 min.", "r²SCAN single point, 12 runs (spin-polarised): from 13 s (12 atoms, 486 k-points) to 57 s (24 atoms, 128 k-points, light settings) on 16 vCPUs, summing to 5.8 min.", "r²SCAN relaxation (12 atoms, 200 k-points, spin-polarised, 5 steps): 14 s on 16 vCPUs (AMD EPYC).", "r²SCAN single point with band energies (24 atoms, 294 k-points, bands at 72 k-points, spin-polarised): 67 s on 16 vCPUs (AMD EPYC).", "Together these used 2.1 vCPU-hours."]}}